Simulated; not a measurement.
{"formula": "Rh5Ga2Sb", "space_group": "Pbam", "property": "magnetic ground state among collinear orders", "method": {"name": "r²SCAN", "program": "dft", "known_error": "On metals with no moment on V to Ni or in an f shell in our tests, it told rightly whether a magnet has a net moment or is an antiferromagnet in 4 of 7, gave moments to 7 of 18 that have no magnetic order, and made weak magnets' moments several times too large. Its competing phases and elements may have used any of our builds. Put on one zero, their energies agreed within 0.13 meV per atom in nine of ten, but about one magnetic run in fifty ended in another state."}, "notes": ["The moments are spins alone, and a site's is that within a sphere whose radius is about 0.4 of its atom's shortest bond.", "A label such as Rh1 counts that element's sites, in the structure's order.", "The values with spin–orbit coupling rest on a further run, with no atom moved and the spins started along c. All the others leave it out.", "This is the lowest state found from nine collinear starts."], "caution": "Some of these results are doubtful; see the notes after them.", "structure": {"cell": {"a": 5.446, "b": 10.399, "c": 4.157}, "sites": [["Rh", "2a", 0, 0, 0], ["Rh", "4g", 0.1482, 0.2695, 0], ["Rh", "4h", 0.1721, 0.6113, 0.5], ["Ga", "4h", 0.121, 0.8534, 0.5], ["Sb", "2c", 0, 0.5, 0]], "relaxed_in": "r²SCAN", "starting_structure": "a calculated one from the Alexandria database"}, "values": {"magnetic_order": "ferromagnetic", "kind_of_order_is_decided_in_this_method": false, "net_moment_μB_per_formula_unit": 0.25, "magnetisation_T": 0.025, "site_moments_μB": {"Rh1": 0.07, "Rh2": 0.06, "Rh3": 0.04}, "spin_polarisation_at_fermi_level_percent": -5, "with_spin_orbit": {"net_spin_moment_μB_per_formula_unit": 0.17}, "without_it_on_the_same_k_points": {"net_spin_moment_μB_per_formula_unit": 0.28}}, "ground_state": {"method": "r²SCAN", "program": "dft", "energy_above_hull_meV_per_atom": 21}, "notes_on_the_results": {"notes": ["Its moments are too faint for the states to be ranked, so the kind of order isn't decided.", "The polarisation is averaged over about 0.1 eV, and is negative since it favours the minority spin.", "DFT often gives a metal weak moments that the real one lacks, so this one's may not be real."]}}